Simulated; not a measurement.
{"formula": "Sr5P3F", "space_group": "P6_3/mcm", "property": "relaxed structure and formation energy", "method": {"name": "r²SCAN+rVV10", "program": "dft", "known_error": "On compounds with a large volume per atom in our tests, it missed measured formation enthalpies by 0.06 eV per atom and volumes by 1.7% on average. Its competing phases and elements may have used any of our builds. Put on one zero, their energies agreed within 0.13 meV per atom in nine of ten, but about one magnetic run in fifty ended in another state."}, "notes": ["The hull is built from a list of measured and predicted phases of these elements, in the same method. Most of those were relaxed by a learned potential and then loosely by DFT, which in a few left the potential's cell as it was.", "A label such as Sr1 counts that element's sites, in the structure's order.", "The formation energy is relative to fcc Sr (ferromagnetic in r²SCAN+rVV10, unlike the real metal; the moments lower that metal by about 8 meV per Sr atom), black P (measured enthalpies usually start from red P or else from white P, which lies higher) and F₂ molecules.", "Our list of phases has no other structure of this formula, so none was compared.", "The gap in r²SCAN+rVV10 is typically 20 to 30% too narrow, by our tests."], "caution": "Some of these results are doubtful; see the notes after them.", "values": {"formation_energy_eV_per_atom": -1.795, "energy_above_hull_meV_per_atom": 0, "cohesive_energy_eV_per_atom": 4.16, "band_gap_eV": 1.19, "gap_is_direct": true, "least_direct_gap_eV": 1.19, "density_g_per_cm3": 4.02, "volume_Å3_per_atom": 25.26, "magnetic_order": "none", "dimensions_of_bonding": 3, "is_polar": false, "nearest_neighbours_Å": {"Sr–F": 2.76, "Sr–P": 3.0}, "neighbours": {"Sr1": "6 P at 3.19 Å [SrP₆ octahedron, angles 76 to 99°]", "Sr2": "2 F at 2.76 Å and 5 P (2 at 3.00, 1 at 3.15 and 2 at 3.67 Å) [distorted SrF₂P₅ pentagonal bipyramid]", "P": "9 Sr (7 at 3.00 to 3.19 and 2 at 3.67 Å)", "F": "6 Sr at 2.76 Å"}, "shortest_distances_of_other_pairs_Å": {"Sr–Sr": 3.45}, "lowest_mixture_of_other_formulas": [{"formula": "Sr3P2", "space_group": "I-42d", "share_of_atoms": 0.833, "formation_energy_eV_per_atom": -1.271, "structure_is_from": "the Materials Project"}, {"formula": "SrF2", "space_group": "Fm-3m", "share_of_atoms": 0.167, "formation_energy_eV_per_atom": -4.284, "structure_is_from": "the Materials Project"}], "energy_above_that_mixture_meV_per_atom": -22}, "structure": {"cell": {"a": 8.726, "c": 6.895}, "sites": [["Sr", "4d", "1/3", "2/3", 0], ["Sr", "6g", 0.2471, 0, 0.25], ["P", "6g", 0.6078, 0, 0.25], ["F", "2b", 0, 0, 0]], "relaxed_in": "r²SCAN+rVV10", "before_relaxation": {"source": "a guess, made by putting other elements into another crystal's structure, and relaxing or resizing it with learned potentials", "space_group": "P6_3/mcm", "cell": {"a": 8.762, "c": 6.936}, "sites": [["Sr", "4d", "1/3", "2/3", 0], ["Sr", "6g", 0.2476, 0, 0.25], ["P", "6g", 0.6096, 0, 0.25], ["F", "2b", 0, 0, 0]]}}, "notes_on_the_results": {"notes": ["A learned potential took the relaxation's first steps, and DFT finished it. Its relaxation looked for no distortion of lower symmetry, except any that an order of spins or orbitals brings. A separate calculation of its harmonic phonons, in the same method, gave an imaginary mode. That may mean that the crystal would distort at 0 K. These values are for the structure as given.", "Through its 6 P, Sr1 shares faces with 8 Sr, edges with 3 Sr, and corners with 18 Sr (Sr–P–Sr 127 to 146°). Through its 5 P and 2 F, Sr2 shares faces with 10 Sr, edges with 2 Sr, and corners with 16 Sr.", "The relaxed crystal is itself among the listed phases, one built by analogy with a form of Sr₅As₃H.", "No moments survive from a start with parallel spins.", "The band gap is direct, at Γ."]}, "run_times": {"relaxation_and_ground_state": ["The learned potential PET-MAD, first guess at the structure, which DFT may not use (18 atoms): 14 s on 4 vCPUs (Intel Xeon).", "r²SCAN+rVV10 single point (18 atoms, 36 k-points, spin-polarised): 23 s on 4 vCPUs (AMD EPYC).", "r²SCAN+rVV10 single point (18 atoms, 150 k-points): 7 s on 16 vCPUs (AMD EPYC).", "r²SCAN+rVV10 relaxation (18 atoms, 36 k-points, 5 steps): 9 s on 16 vCPUs (AMD EPYC).", "r²SCAN+rVV10 single point with band energies (18 atoms, 36 k-points, bands at 40 k-points): 10 s on 16 vCPUs (AMD EPYC).", "r²SCAN+rVV10 single point with band energies, 2 runs (18 atoms, 36 k-points): 15 s (bands at 8 k-points) and 16 s (bands at 11 k-points) on 4 vCPUs (AMD EPYC).", "Together these used 11 vCPU-minutes."]}}